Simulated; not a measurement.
{"material": "monolayer BiOCl on Ta(100)", "family": "contacts to monolayer semiconductors", "design": {"channel": "BiOCl", "contact": "Ta", "face": "(100)"}, "system": "monolayer BiOCl on Ta(100)", "channel": "BiOCl", "contact": "Ta", "contact_structure": "bcc", "contact_face": "(100)", "method": "One unstrained sheet on a slab of the contact, relaxed in r²SCAN+rVV10 by our DFT code, with 0.1 eV of Gaussian smearing, from a structure that the learned potential PET-MAD had chosen and relaxed. The Fermi level and the electrostatic potential are from r²SCAN+rVV10 single points in our DFT code. The work of separation is from r²SCAN+rVV10 single points on the whole and its two parts, in our DFT code. The free sheet's HSE06 band edges, from our DFT code, with spin–orbit shifts from HSE06 runs with and without the coupling in our DFT code, are placed by the electrostatic potential at the sheet's innermost atoms. The values are the cells' weighted mean. The check against measurements used spin–orbit shifts from r²SCAN+rVV10 in VASP, and wasn't repeated with the shifts that are used here.", "check_against_measurements": {"summary": "Against published spectra of 18 monolayers on clean conductors (such as those of Bruix et al.), hole barriers were 0.20 eV off (root mean square, and 0.64 at worst), and the change from one channel to another 0.13 eV off, while three monolayer transistors' electron barriers (Xing et al. and Liu et al.) were 0.16 to 0.63 eV under the calculated ones. The change from one contact to another is much less sure: in those spectra it was 0.23 eV off, no better than predicting no change (0.20), and in devices, mostly of thicker flakes that were calculated as one sheet, it was 0.34 eV off against 0.42, a gain that rests on one laboratory's series, with only 5 of 14 large calculated changes measured at half their size or more. One more measured contact gave no result, as its relaxation didn't settle. A later comparison, with one spectrum each of MoSSe, WSSe, PtTe₂, phosphorene, arsenene and PbI₂ (such as that of Sakano et al.), was worse: their hole barriers were 0.38 eV off (0.73 for phosphorene), and a change of channel 0.41 eV, against 0.73 for predicting none. Beyond those, only the dichalcogenides of Mo and W, PtSe₂, InSe and GaSe were compared. The other properties, the metallic compounds and most of the other contacts weren't.", "properties": {"electron barrier": {"bar": "missed, with an error of 0.23 eV in a change of contact in spectra, against 0.20 for predicting no change, though it met the bar in devices and, over all the spectra, for a change of channel", "least_change_taken_as_resolved": "0.45 eV"}, "hole barrier": {"bar": "missed, with an error of 0.23 eV in a change of contact in spectra, against 0.20 for predicting no change, though it met the bar in devices and, over all the spectra, for a change of channel", "least_change_taken_as_resolved": "0.45 eV"}}, "failed": {"a barrier's change between two contacts, against spectra": "an error in a change of 0.23 eV, against a bar of 0.40 and 0.20 for predicting no change, though it beat that against devices"}}, "limits": "This is an ideal, clean and static contact to an undoped sheet, unlike a metal that is evaporated straight onto one. The free sheet's edges are moved rigidly, which leaves out the contact's screening of the gap and the mixing of their states. Barriers read from transistors can be far lower. Only pure Fe, Co and Ni have spin, and no charge density wave is looked for, though a contact's free top layer can relax into one. The sheet can shift one thin slab's work function by up to about 0.3 eV.", "caution": "Some of these results are doubtful; see the notes after them.", "definitions": "The electron barrier is the sheet's conduction edge less the Fermi level, and the hole barrier the Fermi level less its valence edge. The spacing is between the two facing planes of atoms. The work of separation parts the two without letting either relax.", "free_sheet": {"structure": "matlockite type", "lattice_A": [3.851, 3.851], "ionisation_energy_eV": 8.152, "electron_affinity_eV": 4.731}, "values": {"electron_barrier_eV": -0.751, "hole_barrier_eV": 4.173, "work_function_of_slab_underside_eV": 3.738, "vacuum_level_change_on_adding_sheet_eV": 0.327, "rigid_work_of_separation_J_per_m2": 0.834, "spacing_between_outer_planes_A": 2.387}, "cells": [{"contact_thickness": "5 planes", "contact_strains": [0.0249, 0.0249], "area_A2": 148.34, "weight": 0.5, "values": {"electron_barrier_eV": -0.745, "hole_barrier_eV": 4.166, "work_function_of_slab_underside_eV": 3.749, "vacuum_level_change_on_adding_sheet_eV": 0.323, "rigid_work_of_separation_J_per_m2": 0.823, "spacing_between_outer_planes_A": 2.392}, "largest_force_eV_per_A": 0.034, "structure_from_learned_potential": {"cell_A": [[3.851, 11.554, 0.0], [-11.554, 3.851, 0.0], [0.0, 0.0, 27.956]], "symbols": ["Bi", "Cl", "Bi", "O", "O", "Cl", "Bi", "Cl", "Bi", "O", "O", "Cl", "Bi", "Cl", "Bi", "O", "O", "Cl", "Bi", "Cl", "Bi", "O", "O", "Cl", "Bi", "Cl", "Bi", "O", "O", "Cl", "Bi", "Cl", "Bi", "O", "O", "Cl", "Bi", "Cl", "Bi", "O", "O", "Cl", "Bi", "Cl", "Bi", "O", "O", "Cl", "Bi", "Cl", "Bi", "O", "O", "Cl", "Bi", "Cl", "Bi", "O", "O", "Cl", "Ta", "Ta", "Ta", "Ta", "Ta", "Ta", "Ta", "Ta", "Ta", "Ta", "Ta", "Ta", "Ta", "Ta", "Ta", "Ta", "Ta", "Ta", "Ta", "Ta", "Ta", "Ta", "Ta", "Ta", "Ta", "Ta", "Ta", "Ta", "Ta", "Ta", "Ta", "Ta", "Ta", "Ta", "Ta", "Ta", "Ta", "Ta", "Ta", "Ta", "Ta", "Ta", "Ta", "Ta", "Ta", "Ta", "Ta", "Ta", "Ta", "Ta", "Ta", "Ta", "Ta", "Ta", "Ta", "Ta", "Ta", "Ta", "Ta", "Ta", "Ta", "Ta", "Ta", "Ta", "Ta"], "positions_A": [[-10.81, 15.56, 19.561], [-8.84, 17.498, 20.911], [-8.905, 17.482, 17.006], [-10.816, 17.478, 18.244], [-8.902, 15.568, 18.237], [-11.055, 15.537, 15.419], [-10.813, 19.407, 19.522], [-8.876, 21.29, 20.93], [-8.874, 21.356, 17.02], [-10.802, 21.33, 18.237], [-8.89, 19.406, 18.22], [-10.808, 19.405, 15.32], [-10.813, 23.25, 19.554], [-8.883, 25.183, 20.956], [-8.883, 25.182, 17.052], [-10.82, 25.171, 18.295], [-8.872, 23.247, 18.3], [-10.558, 23.269, 15.426], [-6.955, 15.555, 19.498], [-5.02, 17.479, 20.867], [-5.036, 17.481, 16.969], [-6.965, 17.485, 18.184], [-5.041, 15.547, 18.171], [-7.096, 15.547, 15.497], [-6.957, 19.402, 19.502], [-5.017, 21.282, 20.908], [-5.034, 21.352, 17.002], [-6.944, 21.348, 18.239], [-5.03, 19.407, 18.178], [-6.97, 19.534, 15.497], [-6.952, 23.256, 19.56], [-4.984, 25.2, 20.932], [-5.058, 25.192, 17.02], [-6.948, 25.192, 18.303], [-5.034, 23.261, 18.24], [-6.971, 23.508, 15.424], [-3.116, 11.704, 19.55], [-1.199, 13.676, 20.926], [-1.184, 13.603, 17.015], [-3.121, 13.607, 18.225], [-1.19, 11.711, 18.298], [-3.087, 11.452, 15.421], [-3.111, 15.558, 19.488], [-1.227, 17.463, 20.9], [-1.157, 17.481, 16.995], [-3.103, 17.472, 18.168], [-1.173, 15.55, 18.21], [-3.101, 15.418, 15.495], [-3.111, 19.402, 19.493], [-1.227, 21.305, 20.925], [-1.158, 21.324, 17.01], [-3.106, 21.335, 18.214], [-1.163, 19.388, 18.226], [-2.982, 19.409, 15.495], [-3.107, 23.256, 19.519], [-1.19, 25.226, 20.901], [-1.183, 25.16, 16.995], [-3.11, 25.175, 18.218], [-1.183, 23.246, 18.234], [-3.114, 23.255, 15.319], [-6.84, 3.254, 13.052], [-8.889, 5.928, 12.984], [-0.006, 0.028, 13.053], [-2.113, 2.691, 13.062], [-4.108, 5.308, 13.062], [-6.213, 7.98, 13.054], [-8.272, 10.707, 13.062], [0.618, 4.747, 13.054], [-1.513, 7.395, 13.103], [-3.572, 10.106, 13.1], [-5.658, 12.7, 13.061], [1.195, 9.45, 13.103], [-0.858, 12.16, 13.098], [-9.2, 3.548, 11.706], [0.286, 2.388, 11.706], [1.466, 11.858, 11.68], [-4.446, 2.962, 11.703], [-6.511, 5.618, 11.706], [-8.577, 8.306, 11.706], [0.892, 7.127, 11.683], [-1.778, 5.041, 11.702], [-3.837, 7.699, 11.683], [-5.926, 10.372, 11.701], [-8.005, 13.038, 11.703], [-1.189, 9.778, 11.77], [-3.268, 12.43, 11.681], [0.0, 0.0, 10.017], [-2.074, 2.666, 10.017], [-0.889, 12.147, 10.017], [-6.814, 3.259, 10.017], [-8.888, 5.925, 10.017], [0.592, 4.74, 10.017], [-1.481, 7.407, 10.017], [-4.148, 5.333, 10.017], [-6.222, 7.999, 10.017], [-8.296, 10.666, 10.017], [1.185, 9.48, 10.017], [-3.555, 10.073, 10.017], [-5.629, 12.74, 10.017], [1.481, 11.851, 8.362], [-4.444, 2.963, 8.362], [-3.259, 12.443, 8.362], [-9.184, 3.555, 8.362], [0.296, 2.37, 8.362], [-1.778, 5.036, 8.362], [-3.852, 7.703, 8.362], [-6.518, 5.629, 8.362], [-8.592, 8.296, 8.362], [0.889, 7.11, 8.362], [-1.185, 9.777, 8.362], [-5.925, 10.369, 8.362], [-7.999, 13.036, 8.362], [-0.889, 12.147, 7.0], [-6.814, 3.259, 7.0], [-5.629, 12.74, 7.0], [0.0, 0.0, 7.0], [-2.074, 2.666, 7.0], [-4.148, 5.333, 7.0], [-6.222, 7.999, 7.0], [-8.888, 5.925, 7.0], [0.592, 4.74, 7.0], [-1.481, 7.407, 7.0], [-3.555, 10.073, 7.0], [-8.296, 10.666, 7.0], [1.185, 9.48, 7.0]]}, "structure_after_dft": {"cell_A": [[3.851, 11.554, 0.0], [-11.554, 3.851, 0.0], [0.0, 0.0, 27.956]], "symbols": ["Bi", "Cl", "Bi", "O", "O", "Cl", "Bi", "Cl", "Bi", "O", "O", "Cl", "Bi", "Cl", "Bi", "O", "O", "Cl", "Bi", "Cl", "Bi", "O", "O", "Cl", "Bi", "Cl", "Bi", "O", "O", "Cl", "Bi", "Cl", "Bi", "O", "O", "Cl", "Bi", "Cl", "Bi", "O", "O", "Cl", "Bi", "Cl", "Bi", "O", "O", "Cl", "Bi", "Cl", "Bi", "O", "O", "Cl", "Bi", "Cl", "Bi", "O", "O", "Cl", "Ta", "Ta", "Ta", "Ta", "Ta", "Ta", "Ta", "Ta", "Ta", "Ta", "Ta", "Ta", "Ta", "Ta", "Ta", "Ta", "Ta", "Ta", "Ta", "Ta", "Ta", "Ta", "Ta", "Ta", "Ta", "Ta", "Ta", "Ta", "Ta", "Ta", "Ta", "Ta", "Ta", "Ta", "Ta", "Ta", "Ta", "Ta", "Ta", "Ta", "Ta", "Ta", "Ta", "Ta", "Ta", "Ta", "Ta", "Ta", "Ta", "Ta", "Ta", "Ta", "Ta", "Ta", "Ta", "Ta", "Ta", "Ta", "Ta", "Ta", "Ta", "Ta", "Ta", "Ta", "Ta"], "positions_A": [[-10.814, 15.547, 19.524], [-8.869, 17.492, 20.876], [-8.898, 17.474, 16.997], [-10.818, 17.474, 18.212], [-8.905, 15.55, 18.22], [-11.024, 15.529, 15.42], [-10.81, 19.404, 19.502], [-8.878, 21.304, 20.888], [-8.882, 21.345, 16.999], [-10.802, 21.333, 18.211], [-8.893, 19.405, 18.21], [-10.81, 19.403, 15.376], [-10.807, 23.261, 19.522], [-8.886, 25.181, 20.908], [-8.885, 25.182, 17.0], [-10.814, 25.173, 18.26], [-8.876, 23.252, 18.26], [-10.596, 23.278, 15.422], [-6.959, 15.546, 19.497], [-5.028, 17.483, 20.853], [-5.033, 17.479, 17.009], [-6.972, 17.48, 18.202], [-5.035, 15.54, 18.202], [-7.019, 15.554, 15.56], [-6.965, 19.405, 19.497], [-5.022, 21.311, 20.874], [-5.038, 21.343, 16.995], [-6.962, 21.35, 18.218], [-5.031, 19.417, 18.2], [-6.958, 19.463, 15.56], [-6.964, 23.259, 19.523], [-5.008, 25.18, 20.891], [-5.049, 25.184, 16.999], [-6.956, 25.191, 18.261], [-5.037, 23.263, 18.21], [-6.982, 23.471, 15.42], [-3.102, 11.698, 19.523], [-1.192, 13.65, 20.889], [-1.183, 13.611, 17.0], [-3.104, 13.606, 18.218], [-1.19, 11.704, 18.261], [-3.081, 11.487, 15.42], [-3.1, 15.552, 19.496], [-1.198, 17.472, 20.875], [-1.168, 17.483, 16.995], [-3.094, 17.476, 18.2], [-1.173, 15.552, 18.21], [-3.107, 15.493, 15.561], [-3.106, 19.412, 19.496], [-1.217, 21.325, 20.889], [-1.166, 21.328, 16.998], [-3.106, 21.338, 18.207], [-1.16, 19.407, 18.216], [-3.049, 19.403, 15.56], [-3.107, 23.256, 19.501], [-1.193, 25.194, 20.874], [-1.177, 25.168, 16.996], [-3.109, 25.175, 18.209], [-1.178, 23.249, 18.209], [-3.108, 23.257, 15.376], [-6.851, 3.249, 13.078], [-8.887, 5.926, 13.006], [-0.01, 0.038, 13.078], [-2.109, 2.675, 13.077], [-4.111, 5.326, 13.076], [-6.21, 7.963, 13.078], [-8.287, 10.702, 13.076], [0.63, 4.751, 13.078], [-1.5, 7.398, 13.091], [-3.563, 10.094, 13.091], [-5.636, 12.704, 13.076], [1.195, 9.462, 13.092], [-0.869, 12.156, 13.092], [-9.197, 3.543, 11.675], [0.284, 2.383, 11.675], [1.479, 11.857, 11.659], [-4.46, 2.957, 11.677], [-6.505, 5.616, 11.675], [-8.579, 8.308, 11.675], [0.895, 7.113, 11.658], [-1.762, 5.042, 11.676], [-3.849, 7.698, 11.658], [-5.919, 10.354, 11.676], [-8.004, 13.052, 11.676], [-1.184, 9.777, 11.705], [-3.264, 12.441, 11.658], [0.0, 0.0, 10.032], [-2.074, 2.666, 10.032], [-0.889, 12.147, 10.032], [-6.814, 3.259, 10.032], [-8.888, 5.925, 10.032], [0.592, 4.74, 10.032], [-1.481, 7.407, 10.032], [-4.148, 5.333, 10.032], [-6.222, 7.999, 10.032], [-8.296, 10.666, 10.032], [1.185, 9.48, 10.032], [-3.555, 10.073, 10.032], [-5.629, 12.74, 10.032], [1.481, 11.851, 8.4], [-4.444, 2.963, 8.4], [-3.259, 12.443, 8.4], [-9.184, 3.555, 8.4], [0.296, 2.37, 8.4], [-1.778, 5.036, 8.4], [-3.852, 7.703, 8.4], [-6.518, 5.629, 8.4], [-8.592, 8.296, 8.4], [0.889, 7.11, 8.4], [-1.185, 9.777, 8.4], [-5.925, 10.369, 8.4], [-7.999, 13.036, 8.4], [-0.889, 12.147, 7.036], [-6.814, 3.259, 7.036], [-5.629, 12.74, 7.036], [0.0, 0.0, 7.036], [-2.074, 2.666, 7.036], [-4.148, 5.333, 7.036], [-6.222, 7.999, 7.036], [-8.888, 5.925, 7.036], [0.592, 4.74, 7.036], [-1.481, 7.407, 7.036], [-3.555, 10.073, 7.036], [-8.296, 10.666, 7.036], [1.185, 9.48, 7.036]]}}, {"contact_thickness": "6 planes", "contact_strains": [0.0249, 0.0249], "area_A2": 148.34, "weight": 0.5, "values": {"electron_barrier_eV": -0.757, "hole_barrier_eV": 4.179, "work_function_of_slab_underside_eV": 3.726, "vacuum_level_change_on_adding_sheet_eV": 0.332, "rigid_work_of_separation_J_per_m2": 0.844, "spacing_between_outer_planes_A": 2.382}, "largest_force_eV_per_A": 0.024, "structure_from_learned_potential": {"cell_A": [[3.851, 11.554, 0.0], [-11.554, 3.851, 0.0], [0.0, 0.0, 29.603]], "symbols": ["Bi", "Cl", "Bi", "O", "O", "Cl", "Bi", "Cl", "Bi", "O", "O", "Cl", "Bi", "Cl", "Bi", "O", "O", "Cl", "Bi", "Cl", "Bi", "O", "O", "Cl", "Bi", "Cl", "Bi", "O", "O", "Cl", "Bi", "Cl", "Bi", "O", "O", "Cl", "Bi", "Cl", "Bi", "O", "O", "Cl", "Bi", "Cl", "Bi", "O", "O", "Cl", "Bi", "Cl", "Bi", "O", "O", "Cl", "Bi", "Cl", "Bi", "O", "O", "Cl", "Ta", "Ta", "Ta", "Ta", "Ta", "Ta", "Ta", "Ta", "Ta", "Ta", "Ta", "Ta", "Ta", "Ta", "Ta", "Ta", "Ta", "Ta", "Ta", "Ta", "Ta", "Ta", "Ta", "Ta", "Ta", "Ta", "Ta", "Ta", "Ta", "Ta", "Ta", "Ta", "Ta", "Ta", "Ta", "Ta", "Ta", "Ta", "Ta", "Ta", "Ta", "Ta", "Ta", "Ta", "Ta", "Ta", "Ta", "Ta", "Ta", "Ta", "Ta", "Ta", "Ta", "Ta", "Ta", "Ta", "Ta", "Ta", "Ta", "Ta", "Ta", "Ta", "Ta", "Ta", "Ta", "Ta", "Ta", "Ta", "Ta", "Ta", "Ta", "Ta", "Ta", "Ta", "Ta", "Ta", "Ta", "Ta"], "positions_A": [[-12.877, 14.368, 21.204], [-10.91, 16.313, 22.575], [-10.983, 16.302, 18.659], [-12.873, 16.302, 19.945], [-10.961, 14.373, 19.885], [-12.9, 14.609, 17.066], [-12.883, 18.226, 21.199], [-10.914, 20.159, 22.55], [-10.98, 20.148, 18.644], [-12.892, 20.146, 19.885], [-10.978, 18.233, 19.873], [-13.124, 18.203, 17.066], [-12.887, 22.074, 21.168], [-10.952, 23.951, 22.577], [-10.949, 24.022, 18.665], [-12.878, 23.998, 19.885], [-10.966, 22.072, 19.863], [-12.884, 22.076, 16.958], [-9.031, 14.37, 21.16], [-7.113, 16.339, 22.545], [-7.103, 16.273, 18.636], [-9.033, 16.284, 19.855], [-7.104, 14.359, 19.876], [-9.033, 14.366, 16.957], [-9.029, 18.221, 21.135], [-7.112, 20.129, 22.511], [-7.107, 20.149, 18.614], [-9.039, 20.151, 19.822], [-7.112, 18.213, 19.814], [-9.158, 18.216, 17.143], [-9.034, 22.066, 21.144], [-7.094, 23.951, 22.556], [-7.109, 24.02, 18.647], [-9.019, 24.012, 19.883], [-7.103, 22.076, 19.826], [-9.04, 22.193, 17.144], [-5.182, 10.513, 21.2], [-3.253, 12.444, 22.603], [-3.252, 12.441, 18.694], [-5.187, 12.431, 19.937], [-3.243, 10.506, 19.945], [-4.932, 10.527, 17.072], [-5.188, 14.369, 21.195], [-3.269, 16.343, 22.573], [-3.259, 16.272, 18.66], [-5.193, 16.275, 19.871], [-3.263, 14.376, 19.938], [-5.148, 14.12, 17.059], [-5.185, 18.224, 21.138], [-3.303, 20.131, 22.552], [-3.233, 20.15, 18.646], [-5.177, 20.144, 19.824], [-3.249, 18.219, 19.858], [-5.173, 18.098, 17.143], [-5.187, 22.072, 21.141], [-3.286, 23.994, 22.571], [-3.23, 23.99, 18.655], [-5.179, 24.004, 19.859], [-3.239, 22.059, 19.878], [-5.062, 22.079, 17.144], [-6.788, 3.275, 14.747], [-8.914, 5.914, 14.698], [-0.025, -0.045, 14.71], [-2.088, 2.696, 14.699], [-4.191, 5.358, 14.71], [-6.177, 7.975, 14.711], [-8.281, 10.648, 14.699], [0.592, 4.744, 14.636], [-1.457, 7.42, 14.699], [-3.585, 10.058, 14.747], [-5.649, 12.778, 14.743], [1.21, 9.53, 14.712], [-0.875, 12.113, 14.747], [-9.193, 3.542, 13.301], [0.28, 2.364, 13.337], [1.477, 11.854, 13.33], [-4.462, 2.972, 13.305], [-6.518, 5.628, 13.331], [-8.583, 8.284, 13.337], [0.905, 7.124, 13.337], [-1.788, 5.056, 13.336], [-3.853, 7.709, 13.328], [-5.908, 10.366, 13.306], [-7.999, 13.04, 13.326], [-1.179, 9.795, 13.304], [-3.261, 12.446, 13.4], [0.0, 0.0, 11.693], [-2.074, 2.666, 11.693], [-0.889, 12.147, 11.693], [-6.814, 3.259, 11.693], [-8.888, 5.925, 11.693], [0.592, 4.74, 11.693], [-1.481, 7.407, 11.693], [-4.148, 5.333, 11.693], [-6.222, 7.999, 11.693], [-8.296, 10.666, 11.693], [1.185, 9.48, 11.693], [-3.555, 10.073, 11.693], [-5.629, 12.74, 11.693], [1.481, 11.851, 10.006], [-4.444, 2.963, 10.006], [-3.259, 12.443, 10.006], [-9.184, 3.555, 10.006], [0.296, 2.37, 10.006], [-1.778, 5.036, 10.006], [-3.852, 7.703, 10.006], [-6.518, 5.629, 10.006], [-8.592, 8.296, 10.006], [0.889, 7.11, 10.006], [-1.185, 9.777, 10.006], [-5.925, 10.369, 10.006], [-7.999, 13.036, 10.006], [-0.889, 12.147, 8.378], [-6.814, 3.259, 8.378], [-5.629, 12.74, 8.378], [0.0, 0.0, 8.378], [-2.074, 2.666, 8.378], [-4.148, 5.333, 8.378], [-6.222, 7.999, 8.378], [-8.888, 5.925, 8.378], [0.592, 4.74, 8.378], [-1.481, 7.407, 8.378], [-3.555, 10.073, 8.378], [-8.296, 10.666, 8.378], [1.185, 9.48, 8.378], [-3.259, 12.443, 7.0], [-9.184, 3.555, 7.0], [-7.999, 13.036, 7.0], [1.481, 11.851, 7.0], [-4.444, 2.963, 7.0], [-6.518, 5.629, 7.0], [-8.592, 8.296, 7.0], [0.296, 2.37, 7.0], [-1.778, 5.036, 7.0], [-3.852, 7.703, 7.0], [-5.925, 10.369, 7.0], [0.889, 7.11, 7.0], [-1.185, 9.777, 7.0]]}, "structure_after_dft": {"cell_A": [[3.851, 11.554, 0.0], [-11.554, 3.851, 0.0], [0.0, 0.0, 29.603]], "symbols": ["Bi", "Cl", "Bi", "O", "O", "Cl", "Bi", "Cl", "Bi", "O", "O", "Cl", "Bi", "Cl", "Bi", "O", "O", "Cl", "Bi", "Cl", "Bi", "O", "O", "Cl", "Bi", "Cl", "Bi", "O", "O", "Cl", "Bi", "Cl", "Bi", "O", "O", "Cl", "Bi", "Cl", "Bi", "O", "O", "Cl", "Bi", "Cl", "Bi", "O", "O", "Cl", "Bi", "Cl", "Bi", "O", "O", "Cl", "Bi", "Cl", "Bi", "O", "O", "Cl", "Ta", "Ta", "Ta", "Ta", "Ta", "Ta", "Ta", "Ta", "Ta", "Ta", "Ta", "Ta", "Ta", "Ta", "Ta", "Ta", "Ta", "Ta", "Ta", "Ta", "Ta", "Ta", "Ta", "Ta", "Ta", "Ta", "Ta", "Ta", "Ta", "Ta", "Ta", "Ta", "Ta", "Ta", "Ta", "Ta", "Ta", "Ta", "Ta", "Ta", "Ta", "Ta", "Ta", "Ta", "Ta", "Ta", "Ta", "Ta", "Ta", "Ta", "Ta", "Ta", "Ta", "Ta", "Ta", "Ta", "Ta", "Ta", "Ta", "Ta", "Ta", "Ta", "Ta", "Ta", "Ta", "Ta", "Ta", "Ta", "Ta", "Ta", "Ta", "Ta", "Ta", "Ta", "Ta", "Ta", "Ta", "Ta"], "positions_A": [[-12.89, 14.373, 21.152], [-10.937, 16.307, 22.517], [-10.974, 16.298, 18.628], [-12.882, 16.303, 19.886], [-10.961, 14.377, 19.84], [-12.912, 14.569, 17.041], [-12.888, 18.214, 21.153], [-10.947, 20.158, 22.503], [-10.97, 20.14, 18.63], [-12.891, 20.142, 19.84], [-10.978, 18.215, 19.848], [-13.084, 18.19, 17.04], [-12.883, 22.071, 21.132], [-10.941, 23.97, 22.519], [-10.955, 24.013, 18.628], [-12.876, 24.0, 19.84], [-10.966, 22.074, 19.838], [-12.884, 22.071, 16.999], [-9.032, 14.369, 21.132], [-7.118, 16.306, 22.505], [-7.1, 16.282, 18.63], [-9.034, 16.287, 19.839], [-7.102, 14.362, 19.84], [-9.032, 14.37, 16.999], [-9.034, 18.212, 21.131], [-7.107, 20.156, 22.494], [-7.106, 20.146, 18.654], [-9.046, 20.147, 19.837], [-7.107, 18.207, 19.838], [-9.082, 18.219, 17.188], [-9.041, 22.074, 21.131], [-7.095, 23.989, 22.503], [-7.111, 24.01, 18.63], [-9.037, 24.018, 19.847], [-7.104, 22.086, 19.836], [-9.034, 22.122, 17.188], [-5.176, 10.524, 21.152], [-3.255, 12.443, 22.536], [-3.255, 12.443, 18.627], [-5.182, 12.434, 19.887], [-3.246, 10.515, 19.887], [-4.981, 10.546, 17.042], [-5.174, 14.364, 21.153], [-3.266, 16.315, 22.518], [-3.258, 16.278, 18.628], [-5.175, 16.274, 19.849], [-3.264, 14.37, 19.887], [-5.15, 14.169, 17.041], [-5.171, 18.218, 21.132], [-3.263, 20.133, 22.504], [-3.242, 20.151, 18.63], [-5.166, 20.145, 19.838], [-3.247, 18.218, 19.839], [-5.179, 18.17, 17.189], [-5.178, 22.081, 21.132], [-3.278, 23.982, 22.519], [-3.238, 23.995, 18.628], [-5.178, 24.006, 19.839], [-3.234, 22.077, 19.847], [-5.13, 22.074, 17.189], [-6.8, 3.267, 14.725], [-8.925, 5.906, 14.708], [-0.0, -0.037, 14.711], [-2.094, 2.704, 14.708], [-4.185, 5.333, 14.711], [-6.185, 7.999, 14.711], [-8.275, 10.628, 14.708], [0.593, 4.74, 14.648], [-1.444, 7.427, 14.708], [-3.569, 10.064, 14.725], [-5.638, 12.754, 14.725], [1.185, 9.518, 14.711], [-0.88, 12.133, 14.725], [-9.188, 3.55, 13.287], [0.281, 2.359, 13.309], [1.476, 11.866, 13.308], [-4.449, 2.967, 13.286], [-6.533, 5.624, 13.308], [-8.58, 8.281, 13.309], [0.904, 7.122, 13.309], [-1.789, 5.052, 13.309], [-3.837, 7.708, 13.308], [-5.92, 10.365, 13.286], [-7.994, 13.021, 13.308], [-1.181, 9.782, 13.286], [-3.259, 12.443, 13.328], [0.0, 0.0, 11.702], [-2.074, 2.666, 11.702], [-0.889, 12.147, 11.702], [-6.814, 3.259, 11.702], [-8.888, 5.925, 11.702], [0.592, 4.74, 11.702], [-1.481, 7.407, 11.702], [-4.148, 5.333, 11.702], [-6.222, 7.999, 11.702], [-8.296, 10.666, 11.702], [1.185, 9.48, 11.702], [-3.555, 10.073, 11.702], [-5.629, 12.74, 11.702], [1.481, 11.851, 10.038], [-4.444, 2.963, 10.038], [-3.259, 12.443, 10.038], [-9.184, 3.555, 10.038], [0.296, 2.37, 10.038], [-1.778, 5.036, 10.038], [-3.852, 7.703, 10.038], [-6.518, 5.629, 10.038], [-8.592, 8.296, 10.038], [0.889, 7.11, 10.038], [-1.185, 9.777, 10.038], [-5.925, 10.369, 10.038], [-7.999, 13.036, 10.038], [-0.889, 12.147, 8.434], [-6.814, 3.259, 8.434], [-5.629, 12.74, 8.434], [0.0, 0.0, 8.434], [-2.074, 2.666, 8.434], [-4.148, 5.333, 8.434], [-6.222, 7.999, 8.434], [-8.888, 5.925, 8.434], [0.592, 4.74, 8.434], [-1.481, 7.407, 8.434], [-3.555, 10.073, 8.434], [-8.296, 10.666, 8.434], [1.185, 9.48, 8.434], [-3.259, 12.443, 7.063], [-9.184, 3.555, 7.063], [-7.999, 13.036, 7.063], [1.481, 11.851, 7.063], [-4.444, 2.963, 7.063], [-6.518, 5.629, 7.063], [-8.592, 8.296, 7.063], [0.296, 2.37, 7.063], [-1.778, 5.036, 7.063], [-3.852, 7.703, 7.063], [-5.925, 10.369, 7.063], [0.889, 7.11, 7.063], [-1.185, 9.777, 7.063]]}}], "notes_on_the_results": {"notes": ["in the slab's own method the sheet's conduction edge lies at −0.54 eV from the Fermi level, so with 0.1 eV of smearing electrons enter that band and hold the Fermi level there; the electron barrier uses HSE06's edge with its spin–orbit shift, which lies at −0.21 eV from that one", "a negative electron barrier means that there is none, and its size is overstated, by up to 0.21 eV, since in the slab's own method, which has no spin–orbit coupling, that band begins to fill so much later", "some of the sheet's atoms lie about a bond's length from the contact's, so mixed states may lie in its gap"]}, "run_times": ["starting structure from the learned potential PET-MAD, 2 runs (125 to 138 atoms): 97 to 110 s each on 16 vCPUs (AMD EPYC).", "r²SCAN+rVV10 relaxation in our DFT code, 2 runs (125 to 138 atoms): 476 to 640 s each on 60 vCPUs (AMD EPYC).", "r²SCAN+rVV10 single point in our DFT code, 2 runs (125 to 138 atoms): 226 to 252 s each on 60 vCPUs (AMD EPYC, Intel Xeon).", "r²SCAN+rVV10 single points on the whole and its two parts in our DFT code, 2 runs (125 to 138 atoms): 238 to 306 s each on 60 vCPUs (AMD EPYC).", "HSE06 run on the free sheet of BiOCl for its spin–orbit shifts, without the coupling, started from r²SCAN, in our DFT code (6 atoms): 737 s on 16 vCPUs (Intel Xeon).", "HSE06 run on the free sheet of BiOCl for its spin–orbit shifts, with the coupling, started from r²SCAN, in our DFT code (6 atoms): 1,462 s on 16 vCPUs (Intel Xeon)."]}